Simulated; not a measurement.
{"series": "Permittivity and gap: perovskite SrTiO₃ with 1 M for Ti and 1 interstitial H in 4 formula units, in the lowest arrangement found, stress-free", "what_changes": "M", "about": "These values are gathered from the members' own records, and the series may have further members that aren't given here. A pair of members is compared in the methods that have both. The methods disagree on it if two put it in opposite orders, each by more than any stated margin, and it's otherwise too close to tell if one is within that margin. Signs are counted likewise. A percentage is null where the mean size is within the margin. Agreement between methods doesn't show that they're right.", "quantities": [{"quantity": "1000 over the mean static permittivity", "methods_and_checks": ["DFT in VASP at 0 K, in small ordered cells, from structures that the learned potential PET-MAD proposed. Each functional has its own relaxations. A ferroelectric cell's permittivity is that of one frozen domain. So a dopant or strain that makes it more polar can lower it here, and yet raise it at room temperature, by bringing the Curie point nearer. No such permittivity has a check against measurements. Of the checks against measurements that bear on such cells, r²SCAN+rVV10 passed 2 and missed 3, as the members' records say. It missed the check of changes with doping and alloying. A doped cell is one arrangement in one shape of cell, either of which can decide the sign of a change. Undoped SrTiO₃ is slightly ferroelectric here in r²SCAN+rVV10 and PBEsol, but not in the LDA, so a change that undoes this can raise its permittivity. The real crystal isn't polar even when cold, because of its ions' quantum motion, which is left out here."], "members": [{"member": "Al", "note": "By formal charges, its ions' shifts give a polarisation in µC/cm² of 13.8 in r²SCAN+rVV10, 15.3 in PBEsol and 13.1 in the LDA. Its own record lists a doubt.", "r²SCAN+rVV10": 6.1, "PBEsol": 10.1, "LDA": 10.0}, {"member": "Ga", "note": "By formal charges, its ions' shifts give a polarisation in µC/cm² of 12.1 in r²SCAN+rVV10, 14 in PBEsol and 11 in the LDA. Its own record lists a doubt.", "r²SCAN+rVV10": 8.6, "PBEsol": 6.5, "LDA": 11.6}, {"member": "In", "note": "By formal charges, its ions' shifts give a polarisation in µC/cm² of 13.5 in r²SCAN+rVV10, 14.1 in PBEsol and 12.8 in the LDA. Its own record lists a doubt.", "r²SCAN+rVV10": 9.0, "PBEsol": 7.2, "LDA": 15.3}, {"member": "Sc", "note": "By formal charges, its ions' shifts give a polarisation in µC/cm² of 12.1 in r²SCAN+rVV10, 12.7 in PBEsol and 11.1 in the LDA. Its own record lists a doubt.", "r²SCAN+rVV10": 8.8, "PBEsol": 6.7, "LDA": 14.0}, {"member": "Y", "note": "By formal charges, its ions' shifts give a polarisation in µC/cm² of 15.4 in r²SCAN+rVV10, 16.5 in PBEsol and 15 in the LDA. Its own record lists a doubt.", "r²SCAN+rVV10": 18.2, "PBEsol": 18.6, "LDA": 15.5}], "agreement": {"margin": 0.4, "all methods": {"on_each_member's_sign": {"agree": 5, "disagree": 0}, "on_each_pair's_order": {"agree": 3, "disagree": 3, "too_close_to_tell": 4}}, "PBEsol against r²SCAN+rVV10": {"on_each_member's_sign": {"agree": 5, "disagree": 0}, "on_each_pair's_order": {"agree": 4, "disagree": 3, "too_close_to_tell": 3}, "mean_difference": -0.32, "mean_absolute_difference_as_percent_of_the_mean_size": 20.5, "mean_absolute_difference_in_changes_between_members_as_percent_of_their_mean_size": 59.8}, "LDA against r²SCAN+rVV10": {"on_each_member's_sign": {"agree": 5, "disagree": 0}, "on_each_pair's_order": {"agree": 6, "disagree": 0, "too_close_to_tell": 4}, "mean_difference": 3.14, "mean_absolute_difference_as_percent_of_the_mean_size": 41.6, "mean_absolute_difference_in_changes_between_members_as_percent_of_their_mean_size": 82.1}}}, {"quantity": "the permittivity between fields of ±1 MV/cm along the most polarisable axis", "methods_and_checks": ["DFT in VASP at 0 K, in small ordered cells, from structures that the learned potential PET-MAD proposed. Each functional has its own relaxations. Of the checks against measurements that bear on such cells, r²SCAN+rVV10 passed none and missed 1, as the members' records say. A doped cell is one arrangement in one shape of cell, either of which can decide the sign of a change."], "members": [{"member": "Al", "note": "The field switches it in r²SCAN+rVV10 and PBEsol. Its own record lists a doubt.", "r²SCAN+rVV10": 127.0, "PBEsol": 139.0, "LDA": 108.0}, {"member": "Ga", "note": "Its own record lists a doubt.", "r²SCAN+rVV10": 104.0, "PBEsol": 116.0, "LDA": 86.4}, {"member": "In", "note": "Its own record lists a doubt.", "r²SCAN+rVV10": 107.0, "PBEsol": 117.0, "LDA": 89.2}, {"member": "Sc", "note": "Its own record lists a doubt.", "r²SCAN+rVV10": 108.0, "PBEsol": 117.0, "LDA": 90.2}, {"member": "Y", "note": "Its own record lists a doubt.", "r²SCAN+rVV10": 72.5, "PBEsol": 76.6, "LDA": 71.1}], "agreement": {"margin": 3.2, "all methods": {"on_each_member's_sign": {"agree": 5, "disagree": 0}, "on_each_pair's_order": {"agree": 7, "disagree": 0, "too_close_to_tell": 3}}, "PBEsol against r²SCAN+rVV10": {"on_each_member's_sign": {"agree": 5, "disagree": 0}, "on_each_pair's_order": {"agree": 7, "disagree": 0, "too_close_to_tell": 3}, "mean_difference": 9.42, "mean_absolute_difference_as_percent_of_the_mean_size": 9.1, "mean_absolute_difference_in_changes_between_members_as_percent_of_their_mean_size": 16.6}, "LDA against r²SCAN+rVV10": {"on_each_member's_sign": {"agree": 5, "disagree": 0}, "on_each_pair's_order": {"agree": 8, "disagree": 0, "too_close_to_tell": 2}, "mean_difference": -14.7, "mean_absolute_difference_as_percent_of_the_mean_size": 14.2, "mean_absolute_difference_in_changes_between_members_as_percent_of_their_mean_size": 31.3}}}, {"quantity": "the gap, in eV", "methods_and_checks": ["DFT in VASP at 0 K, in small ordered cells, from structures that the learned potential PET-MAD proposed. Each functional has its own relaxations, but for the hybrids and any G₀W₀, which are on the r²SCAN+rVV10 structures. Of the checks against measurements that bear on such cells, HSE06 passed 1 and missed none, as the members' records say. A doped cell is one arrangement in one shape of cell, either of which can decide the sign of a change."], "members": [{"member": "Al", "note": "Its own record lists a doubt.", "r²SCAN+rVV10": 2.06, "PBEsol": 1.77, "LDA": 1.72, "HSE06": 3.2, "dielectric-dependent hybrid": 3.38}, {"member": "Ga", "note": "Its own record lists a doubt.", "r²SCAN+rVV10": 2.25, "PBEsol": 1.91, "LDA": 1.84, "HSE06": 3.39, "dielectric-dependent hybrid": 3.54}, {"member": "In", "note": "Its own record lists a doubt.", "r²SCAN+rVV10": 2.42, "PBEsol": 2.04, "LDA": 1.99, "HSE06": 3.57, "dielectric-dependent hybrid": 3.79}, {"member": "Sc", "note": "Its own record lists a doubt.", "r²SCAN+rVV10": 2.34, "PBEsol": 1.96, "LDA": 1.93, "HSE06": 3.46, "dielectric-dependent hybrid": 3.63}, {"member": "Y", "note": "Its own record lists a doubt.", "r²SCAN+rVV10": 2.4, "PBEsol": 2.01, "LDA": 1.82, "HSE06": 3.55, "dielectric-dependent hybrid": 3.83}], "agreement": {"margin": 0.02, "all methods": {"on_each_member's_sign": {"agree": 5, "disagree": 0}, "on_each_pair's_order": {"agree": 7, "disagree": 2, "too_close_to_tell": 1}}, "PBEsol against r²SCAN+rVV10": {"on_each_member's_sign": {"agree": 5, "disagree": 0}, "on_each_pair's_order": {"agree": 9, "disagree": 0, "too_close_to_tell": 1}, "mean_difference": -0.356, "mean_absolute_difference_as_percent_of_the_mean_size": 15.5, "mean_absolute_difference_in_changes_between_members_as_percent_of_their_mean_size": 27.6}, "LDA against r²SCAN+rVV10": {"on_each_member's_sign": {"agree": 5, "disagree": 0}, "on_each_pair's_order": {"agree": 7, "disagree": 1, "too_close_to_tell": 2}, "mean_difference": -0.434, "mean_absolute_difference_as_percent_of_the_mean_size": 18.9, "mean_absolute_difference_in_changes_between_members_as_percent_of_their_mean_size": 57.5}, "HSE06 against r²SCAN+rVV10": {"on_each_member's_sign": {"agree": 5, "disagree": 0}, "on_each_pair's_order": {"agree": 9, "disagree": 0, "too_close_to_tell": 1}, "mean_difference": 1.14, "mean_absolute_difference_as_percent_of_the_mean_size": 49.7, "mean_absolute_difference_in_changes_between_members_as_percent_of_their_mean_size": 8.0}, "dielectric-dependent hybrid against r²SCAN+rVV10": {"on_each_member's_sign": {"agree": 5, "disagree": 0}, "on_each_pair's_order": {"agree": 9, "disagree": 0, "too_close_to_tell": 1}, "mean_difference": 1.34, "mean_absolute_difference_as_percent_of_the_mean_size": 58.4, "mean_absolute_difference_in_changes_between_members_as_percent_of_their_mean_size": 41.4}}}]}